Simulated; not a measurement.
{"formula": "TiNF", "space_group": "Pmmn", "property": "Bader charges", "method": {"name": "r²SCAN+rVV10, with Bader's analysis of the density", "program": "our DFT code", "known_error": "In our tests on over 100 crystals, our DFT code's and VASP's mean charges of an element differed by 0.01 e in the median, and by about 0.3 e at most, in perchlorates, where our DFT code's match a calculation with all the electrons."}, "notes": ["A Bader charge is not an oxidation state: in a salt it's usually smaller, and in an alloy it also counts how the atoms share the space.", "Our own script averages the atoms' charges, and gives any maximum of the density on a bond between two like atoms of a non-metal or metalloid to those atoms."], "caution": "The crystal's structure or ground state is in some doubt; see the notes after the results.", "values": {"mean_charges_e": {"Ti": 2.2, "N": -1.47, "F": -0.74}, "mean_basin_volumes_Å3": {"Ti": 7.3, "N": 12.9, "F": 13.8}}, "structure": {"origin_choice": 2, "cell": {"a": 3.049, "b": 3.927, "c": 5.692}, "sites": [["Ti", "2a", 0.25, 0.25, 0.1435], ["N", "2b", 0.25, 0.75, 0.082], ["F", "2b", 0.25, 0.75, 0.6233]], "relaxed_in": "r²SCAN+rVV10", "starting_structure": "a calculated one from the Alexandria database"}, "ground_state": {"method": "r²SCAN+rVV10", "program": "our DFT code", "energy_above_hull_meV_per_atom": 60, "magnetic_order": "none"}, "notes_on_the_results": {"notes": ["The remaining notes are on the crystal's structure and ground state.", "Another structure of this formula, one built by analogy with a form of ZrNF, in space group P4/nmm, lies 22 meV per atom below the crystal.", "At its size, the gap in r²SCAN+rVV10 is typically 20 to 40% too narrow, by our tests, and can be under half the real one."]}, "run_times": {"this_property": ["Our DFT code, r²SCAN+rVV10 single point with Bader charges (6 atoms, 540 k-points): 11 s on 4 vCPUs (AMD EPYC)."]}}